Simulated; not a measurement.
{"series": "Interstitials at the 90° Shockley partial (Sb core; double period) in AlSb", "what_changes": "the defect", "about": "These values are gathered from the members' own records, and the series may have further members that aren't given here. A pair of members is compared in the methods that have both. The methods disagree on it if two put it in opposite orders, each by more than any stated margin, and it's otherwise too close to tell if one is within that margin. Signs are counted likewise. A percentage is null where the mean size is within the margin. Agreement between methods doesn't show that they're right.", "quantities": [{"quantity": "the binding energy at the best place found, with the Fermi level at mid-gap unless a note says otherwise, in eV (positive for attraction)", "methods_and_checks": ["Plane-wave PAW DFT, on periodic arrays of dislocations 1 to 4 nm apart. r²SCAN relaxed the structures, and the other methods are single points. This kind of calculation missed its small check against measurements. In Si, r²SCAN binds neutral O 44% and neutral B 90% more strongly than measured, and neutral Au 53% more weakly, though measurements average over sites. A weaker check of sites, mostly against images of nitride alloys, passed with 9 of 10: in eight cases in GaN, AlN and diamond (four from one experiment) r²SCAN puts the solute on the observed side of the core, as its size alone would, and in GaN it picks the dislocation that gathers more Al, but not the one that gathers more Mg. Binding energies in other hosts, and the charge levels, are unchecked."], "members": [{"member": "H", "note": "Its charge is −1 at the core and −1 in the perfect crystal. Its Fermi level is 40% of the way up the gap. Its record lists doubts.", "r²SCAN": 0.95, "HSE06": 0.96, "dielectric-dependent r²SCAN hybrid": 1.0}, {"member": "Li", "note": "Its charge is −1 at the core and +1 in the perfect crystal. Its Fermi level is 40% of the way up the gap. Its record lists doubts."}, {"member": "Be", "note": "Its charge is −2 at the core and 0 in the perfect crystal. Its Fermi level is 40% of the way up the gap. Its record lists doubts.", "r²SCAN": 1.98, "HSE06": 1.68, "dielectric-dependent r²SCAN hybrid": 2.01}, {"member": "O", "note": "Its charge is −2 at the core and −2 in the perfect crystal. Its Fermi level is 40% of the way up the gap. Its record lists doubts."}, {"member": "Ni", "note": "Its charge is −2 at the core and 0 in the perfect crystal. Its Fermi level is 40% of the way up the gap. Its record lists doubts."}, {"member": "Cu", "note": "Its charge is −1 at the core and +1 in the perfect crystal. Its Fermi level is 40% of the way up the gap. Its record lists doubts."}, {"member": "Zn", "note": "Its charge is −2 at the core and 0 in the perfect crystal. Its Fermi level is 40% of the way up the gap. Its record lists doubts."}]}]}